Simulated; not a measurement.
{"formula": "CsCu2Sc3Te6", "space_group": "C2/m", "property": "Seebeck coefficient against doping and temperature", "of": {"carriers": "electrons"}, "method": {"name": "Boltzmann equation at a constant relaxation time, on r²SCAN's bands with spin–orbit coupling and without rVV10", "program": "The DFT code and BoltzTraP2 26.3.1", "known_error": "In our tests on six undoped semimetals at 300 K, it had the wrong sign in four, and missed the measured coefficients by 9 to 177 μV/K. In later tests with the DFT code on ScAs and WSi₂, whose bands overlap by over 1 eV, it had the right signs, and missed their small coefficients by up to 7 μV/K. In our tests on 18 doped crystals with gaps under 1 eV in r²SCAN, it missed 76 measured coefficients by 24 μV/K in the median, and nine in ten by under 100."}, "notes": ["BoltzTraP2 interpolated the bands from 445 k-points that symmetry leaves distinct, and misses further points near the edges by about 2 meV.", "The undoped values hang on the gap, and the coefficient above all on the assumption that electrons and holes have the same relaxation time.", "Each mass is that of one parabolic band with as many electrons and the same conductivity or Seebeck coefficient. Those are of the electrons alone, and count the undoped crystal's own among them.", "The values without an axis are for grains of all orientations side by side. In so low a symmetry the axes are the conductivity's principal ones, which are found anew at each doping and temperature.", "While one sign of carrier conducts, the coefficient depends on how the relaxation time changes with energy, and not on its length. The second set of values has scattering in proportion to the density of states, which in doped crystals missed measurements by more, nearly always falling short, and sometimes had the wrong sign.", "The highest power factor is sought among the dopings of 10¹⁷ to 10²¹ per cm³ that give the coefficient the carriers' own sign, and leave the Fermi level within 0.5 eV of the gap.", "Doping only moves the Fermi level in the static crystal's bands, which is crude at 10²¹ per cm³. Phonon drag and polarons are left out, and whether the crystal can be so doped or so heated isn't calculated.", "The remaining notes are on the crystal's structure and ground state.", "r²SCAN+rVV10 puts Cu's and Ag's filled d levels too high, so such a compound's gap is typically 0.6 to 1.1 eV too narrow, and can close.", "With spin–orbit coupling a gap in r²SCAN+rVV10 is usually too narrow, so it needn't be nearer the real one than the gap without."], "caution": "Some of these results are doubtful; see the notes after them.", "structure": {"cell": {"a": 17.808, "b": 4.14, "c": 10.281, "beta": 113.4}, "sites": [["Cs", "2a", 0, 0, 0], ["Cu", "4i", 0.2744, 0, 0.0835], ["Sc", "2c", 0, 0, 0.5], ["Sc", "4i", 0.2883, 0, 0.3651], ["Te", "4i", 0.1401, 0, 0.4225], ["Te", "4i", 0.2981, 0, 0.8517], ["Te", "4i", 0.4267, 0, 0.2848]], "relaxed_in": "r²SCAN+rVV10", "starting_structure": "a calculated one from the Materials Project"}, "values": {"net_doping_per_cm3": [1e+18, 1e+19, 1e+20, 1e+21], "seebeck_coefficient_microvolt_per_K": {"300 K": [6, -248, -170, -45], "600 K": [20, -29, -208, -85], "900 K": [11, -5, -135, -117]}, "seebeck_coefficient_with_scattering_by_density_of_states_microvolt_per_K": {"300 K": [186, 86, -98, -25], "600 K": [120, 125, 31, -51], "900 K": [89, 91, 87, -57]}, "seebeck_coefficient_by_axis_microvolt_per_K": {"best conducting": {"300 K": [125, -303, -171, -34], "600 K": [99, 66, -227, -66], "900 K": [71, 60, -205, -104]}, "second": {"300 K": [-154, -163, -173, -66], "600 K": [-114, -164, -186, -114], "900 K": [-109, -126, -76, -138]}, "third": {"300 K": [-1, -236, -155, -37], "600 K": [39, 2, -178, -70], "900 K": [61, 51, -65, -97]}}, "conductivity_over_relaxation_time_1e18_per_ohm_m_s": {"300 K": [0.36, 0.53, 4.1, 32], "600 K": [2.1, 2.0, 4.0, 29], "900 K": [4.6, 4.6, 5.3, 27]}, "conductivity_over_relaxation_time_by_axis_1e18_per_ohm_m_s": {"best conducting": {"300 K": [0.56, 0.88, 7.5, 56], "600 K": [3.5, 3.1, 6.8, 47], "900 K": [7.7, 7.4, 7.3, 41]}, "second": {"300 K": [0.41, 0.54, 3.7, 33], "600 K": [2.2, 2.3, 4.2, 34], "900 K": [4.6, 4.7, 7.0, 33]}, "third": {"300 K": [0.12, 0.17, 1.3, 7.3], "600 K": [0.68, 0.65, 1.1, 6.6], "900 K": [1.6, 1.5, 1.5, 5.9]}}, "undoped_seebeck_coefficient_microvolt_per_K": {"300 K": 56, "600 K": 25, "900 K": 12}, "undoped_seebeck_coefficient_with_scattering_by_density_of_states_microvolt_per_K": {"300 K": 184, "600 K": 119, "900 K": 89}, "undoped_seebeck_coefficient_by_axis_microvolt_per_K": {"best conducting": {"300 K": 155, "600 K": 102, "900 K": 73}, "second": {"300 K": -98, "600 K": -108, "900 K": -107}, "third": {"300 K": 43, "600 K": 43, "900 K": 62}}, "undoped_conductivity_over_relaxation_time_1e18_per_ohm_m_s": {"300 K": 0.38, "600 K": 2.1, "900 K": 4.6}, "undoped_conductivity_over_relaxation_time_by_axis_1e18_per_ohm_m_s": {"best conducting": {"300 K": 0.62, "600 K": 3.5, "900 K": 7.7}, "second": {"300 K": 0.39, "600 K": 2.1, "900 K": 4.6}, "third": {"300 K": 0.12, "600 K": 0.68, "900 K": 1.6}}, "undoped_carriers_of_each_sign_per_cm3": {"300 K": 2.5e+18, "600 K": 1.7e+19, "900 K": 4.7e+19}, "fermi_level_above_the_conduction_band_bottom_eV": {"300 K": [-0.07, -0.04, 0.04, 0.19], "600 K": [-0.11, -0.09, -0.01, 0.18], "900 K": [-0.14, -0.13, -0.06, 0.16]}, "conductivity_mass_in_electron_masses": {"300 K": [0.65, 0.65, 0.68, 0.88], "600 K": [0.76, 0.76, 0.78, 0.97], "900 K": [0.88, 0.88, 0.89, 1.1]}, "seebeck_mass_in_electron_masses": {"300 K": [1.5, 1.5, 1.6, 1.5], "600 K": [1.6, 1.6, 1.6, 1.5], "900 K": [1.6, 1.6, 1.6, 1.5]}, "highest_power_factor_over_relaxation_time_1e10_W_per_m_K2_s": {"300 K": 13, "600 K": 29, "900 K": 39}, "doping_at_that_power_factor_per_cm3": {"300 K": 3e+20, "600 K": 4e+20, "900 K": 7e+20}, "seebeck_coefficient_at_that_power_factor_microvolt_per_K": {"300 K": -116, "600 K": -149, "900 K": -144}, "gap_of_these_bands_eV": 0.08}, "ground_state": {"method": "r²SCAN+rVV10", "program": "dft", "energy_above_hull_meV_per_atom": 0, "magnetic_order": "none"}, "notes_on_the_results": {"notes": ["The undoped crystal's own electrons and holes change the coefficient by 10 μV/K or more up to 10¹⁹ per cm³ at 300 K, up to 10²⁰ at 600 K and up to 10²⁰ at 900 K, and the second set's often at heavier doping and lower temperature too. Those values, of which some even have their sign reversed, hang on the gap, and on giving electrons and holes the same relaxation time. r²SCAN usually makes a gap too narrow. HSE06 gives these bands a gap of 0.47 eV.", "The bands have a gap of 0.08 eV, against a gap of 0.21 eV without spin–orbit coupling. A narrow gap or an overlap can change much with the method, and these results with it.", "Within 0.3 eV of their bottom, the conduction bands have minima at the zone-boundary point k = (0.5, 0.5, 0) (2 valleys) and at the zone-boundary point k = (1, 0, 0) (one valley, 0.08 eV higher). Here k is in the reciprocal axes of the conventional cell. Valleys with a barrier of under 15 meV between them count as one."]}, "run_times": {"this_property": ["r²SCAN single point, 2 runs (12 atoms): 13 s (36 k-points) and 25 s (108 k-points) on 4 vCPUs (AMD EPYC).", "r²SCAN single point with band energies, 2 runs (12 atoms, 81 k-points): 14 s (bands at 35 k-points) and 15 s (bands at 131 k-points) on 16 vCPUs (AMD EPYC).", "r²SCAN+SOC single point with band energies, 5 runs (12 atoms, 60 k-points): from 12 s (bands at 14 k-points) to 2.3 min (bands at 170 k-points) on 16 vCPUs, summing to 5.7 min.", "BoltzTraP2, band interpolation and Boltzmann transport (12 atoms, 9 bands, 445 irreducible k-points): 12 s on 4 vCPUs (Intel Xeon).", "BoltzTraP2, band interpolation and search for valleys (12 atoms, 9 bands, 445 irreducible k-points): 10 s on 4 vCPUs (Intel Xeon).", "Together these used 1.7 vCPU-hours."]}}